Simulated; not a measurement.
{"formula": "Sc2Cu2Zn3", "space_group": "C2/m", "property": "surface energy and work function", "of": {"face": "(0 0 1)", "terminations": ["Sc, with Cu at 0.13 Å beneath it as cut", "Zn, with Zn at 0.76 Å beneath it as cut"]}, "method": {"name": "r²SCAN on a slab", "program": "dft", "known_error": "In our r²SCAN tests, work functions were 0.2 eV too low on average and up to 0.7 (37 faces of 16 crystals), and five elements' mean surface energies within 21% of measurement; compounds' are untested."}, "notes": ["The surface stress is rough: in our test on one face of a metal, it went from 0.8 to 1.9 N/m with the mesh and the thickness.", "The cut breaks 26.8 Sc–Zn (2.90 to 3.05 Å), 16.1 Cu–Zn (2.48 to 2.59 Å), 5.4 Sc–Sc (3.46 Å) and 5.4 Zn–Zn (2.57 Å) bonds per nm², for the two new faces together.", "The slab's two sides differ, so its energy and stress are their means, and any pair of numbers is in the order of the terminations.", "The slab is bare and stoichiometric. A learned potential (PET-OMat) chose its cut and starting positions, from which r²SCAN relaxed it, with its middle held. A reconstruction may have been missed, and no other thickness was tried."], "values": {"mean_surface_energy_J_per_m2": 1.5, "work_function_eV": [3.31, 4.21], "mean_tensile_surface_stress_averaged_over_directions_N_per_m": 1.2, "outer_atoms_move_out_from_slab_middle_A": [{"Sc": -0.12}, {"Zn": -0.11}]}, "structure": {"cell": {"a": 9.038, "b": 4.129, "c": 6.35, "beta": 111.79}, "sites": [["Sc", "4i", 0.3568, 0, 0.2282], ["Cu", "4i", 0.355, 0, 0.7947], ["Zn", "2a", 0, 0, 0], ["Zn", "4i", 0.1196, 0, 0.4354]], "relaxed_in": "r²SCAN", "starting_structure": "a calculated one from the Alexandria database", "slab": {"atoms": 21, "thickness_A": 17.7, "surface_cell": {"a": 4.13, "b": 4.97, "gamma": 114.6}}}, "ground_state": {"method": "r²SCAN", "program": "dft", "energy_above_hull_meV_per_atom": 18, "magnetic_order": "none"}, "notes_on_the_results": {"notes": ["Another cut of this face gives 1.51 J/m², as the mean of its two sides.", "Another cut of this face gives 1.51 J/m²."]}, "run_times": {"this_property": ["The learned potential PET-OMat, first guess at the structure, which DFT may not use (7 atoms): 9 s on 4 vCPUs (AMD EPYC).", "The learned potential PET-OMat, screening and relaxations of candidate slabs, 3 runs (at most 112 atoms): from 36 s (1 face) to 3.4 min (14 faces) on 16 vCPUs (AMD EPYC), summing to 4.8 min.", "r²SCAN relaxation in a fixed cell, 6 runs (cell with vacuum): from 60 s (21 atoms, 81 k-points, 4 steps) to 5.3 min (56 atoms, 27 k-points, 5 steps) on 16 vCPUs (Intel Xeon), summing to 13 min.", "r²SCAN single point, 11 runs: from 37 s (7 atoms, 2,156 k-points) to 3.4 min (56 atoms, 70 k-points, cell with vacuum) on 16 vCPUs (Intel Xeon), summing to 18 min.", "Together these used 9.6 vCPU-hours.", "These runs were for 6 cuts of its faces together."]}}